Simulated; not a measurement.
{"formula": "FeO", "space_group": "P2_1/m", "property": "the elastic constants, and the bulk, shear and Young's moduli", "method": {"name": "small strains, starting from the crystal as relaxed in vdW-DF3-opt2", "program": "VASP 6.6.1", "run_in": "vdW-DF3-opt2", "as_run": ["VASP strained the relaxed crystal, in vdW-DF3-opt2."], "in_general": "The cell is strained slightly along each independent direction, its atoms are relaxed, and the elastic constants are read from the stresses, in the ground state's own method and magnetic order. The moduli are Hill's means for a dense polycrystal at 0 K. They say how a perfect crystal gives at first, and nothing of when it yields or breaks. Our DFT code, VASP or ABINIT gives the forces and stresses, and our own scripts fit the constants to them. Outside our DFT code they also relax the atoms, and they correct VASP's stress for its cutoff.", "caveats": ["The ground state's runs didn't search the filling of the open d or f shell, so a state of lower energy, perhaps with a gap, may have been missed.", "Real wüstite lacks some of its Fe. This is ideal FeO, starting from the slightly rhombohedral cell that was measured at 10 K."]}, "notes": ["VASP strained the relaxed crystal, in vdW-DF3-opt2."], "values": {"bulk_modulus_in_GPa": null, "shear_modulus_in_GPa": null, "Young's_modulus_in_GPa": null}, "structure": {"cell": {"a": 2.958, "b": 2.956, "c": 4.372, "beta": 90.42}, "sites": [["Fe", "2e", 0.247, 0.25, 0.2176], ["O", "2e", 0.2522, 0.25, 0.7237]], "relaxed_in": "vdW-DF3-opt2", "starting_structure": "a measured one from the Crystallography Open Database"}, "notes_on_the_results": {"notes": ["Stiffness: no result. A strained cell's calculation didn't finish."]}, "run_times": {"this_calculation": ["The learned potential PET-OMat, finite-difference Hessian to precondition DFT's relaxation, 6 runs (8 atoms): 10 to 11 s each on 4 vCPUs (AMD EPYC), summing to 63 s.", "VASP, vdW-DF3-opt2 relaxation in a fixed cell for the elastic constants, 4 runs (8 atoms, 3,872 k-points, spin-polarised): from 2.9 h (6 steps) to 4.4 h (5 steps) on 16 vCPUs (AMD EPYC), summing to 14 h.", "VASP, vdW-DF3-opt2 relaxation in a fixed cell for the elastic constants, unfinished (8 atoms, 3,872 k-points, spin-polarised): 6.0 h on 16 vCPUs (AMD EPYC).", "Together these used 328 vCPU-hours."]}}